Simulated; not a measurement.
{"formula": "Hf2ZrPtAu2Al3", "space_group": "Amm2", "property": "Mössbauer parameters", "of": {"nucleus": "197Au"}, "method": {"name": "r²SCAN", "program": "dft", "known_error": "Those of linear gold(I) were 11 to 38% too small, and those of square-planar gold(III) up to 1.9 mm/s off, most of all where the measured one is near zero."}, "notes": ["Spin–orbit coupling is left out, which can move the gradients at and beside Hf, Pt and Au. In our tests it moved some heavy elements' by next to nothing, and Bi's in Bi₂Se₃ by over half.", "The line was fitted to shifts from −1.47 to +2.45 mm/s, so one outside that range may be further off."], "values": {"sites": {"Au": {"isomer_shift_mm_per_s": null, "quadrupole_splitting_mm_per_s": -1.72, "Vzz_1e21_V_per_m2": -16.2, "asymmetry": 0.12, "Vzz_axis": "along a"}}}, "structure": {"cell": {"a": 4.102, "b": 11.735, "c": 6.722}, "sites": [["Hf", "4d", 0, 0.2062, 0], ["Zr", "2a", 0, 0, 0.3793], ["Pt", "2a", 0, 0, 0.7984], ["Au", "4e", 0.5, 0.1686, 0.2924], ["Al", "2b", 0.5, 0, 0.0384], ["Al", "4e", 0.5, 0.1211, 0.6711]], "relaxed_in": "r²SCAN", "starting_structure": "a calculated one from the Open Quantum Materials Database"}, "ground_state": {"method": "r²SCAN", "program": "dft", "energy_above_hull_meV_per_atom": 0, "magnetic_order": "none"}, "notes_on_the_results": {"notes": ["The parameters are for atoms at rest. Velocities are for the γ ray of 77.3 keV. The splitting has the sign of eQVzz, for the ground level's tabulated quadrupole moment Q of +547 mb (Stone, IAEA, INDC(NDS)-0833, 2021).", "At Au the isomer shift comes out as +5.82 mm/s.", "By Löwdin's projections in the DFT code, Au's d orbitals hold 9.43 electrons, and dxy + dx²−y² − (dxz + dyz)/2 − dz² is +0.01, with z along the axis of Vzz. These counts move charge from anions to cations, so they compare only between sites with like neighbours, and to about 0.03 electron. A positive imbalance makes Vzz more positive, but uneven p orbitals, which aren't counted, often outweigh it.", "The isomer shift is against a source in Pt, from the density at the nucleus by a straight line that is fitted to the measured shifts of 12 sites. It misses those by nearly a fifth of their range, so the shift isn't given as a value."]}, "run_times": {"this_property": ["r²SCAN single point with electric field gradients (9 atoms, 2,448 k-points): 2.9 min on 4 vCPUs (Intel Xeon).", "r²SCAN single point with electric field gradients on a coarser k-mesh as a check (9 atoms, 1,152 k-points): 1.8 min on 4 vCPUs (Intel Xeon).", "r²SCAN single point (9 atoms, 540 k-points): 54 s on 4 vCPUs (AMD EPYC).", "Together these used 22 vCPU-minutes."]}}